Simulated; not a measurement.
{"formula": "NbRh", "space_group": "P2/m", "property": "surface energy and work function", "of": {"face": "(1 0 -1)", "termination": "half a plane of Nb, with Rh at 0.34 Å beneath it as cut"}, "method": {"name": "r²SCAN on a slab", "program": "dft", "known_error": "In our r²SCAN tests, work functions were 0.2 eV too low on average and up to 0.7 (37 faces of 16 crystals), and five elements' mean surface energies within 21% of measurement; compounds' are untested."}, "notes": ["The surface stress is rough: in our test on one face of a metal, it went from 0.8 to 1.9 N/m with the mesh and the thickness.", "The cut leaves half of one plane on each side, and a face that ends in a whole plane can have very different values.", "The cut breaks 37.5 Nb–Rh (2.76 to 2.82 Å), 14.1 Rh–Rh (2.87 to 2.91 Å) and 4.7 Nb–Nb (2.91 Å) bonds per nm², for the two new faces together.", "The slab is bare and stoichiometric. A learned potential (PET-OMat) chose its cut and starting positions, from which r²SCAN relaxed it. A reconstruction may have been missed, and no other thickness was tried.", "The remaining notes are on the crystal's structure and ground state.", "A real form can lie above another if it is made at high pressure or temperature. DFT can also misrank two forms, as r²SCAN puts rutile above anatase, and hcp Co above bcc."], "caution": "The crystal's structure or ground state is in some doubt; see the notes after the results.", "values": {"surface_energy_J_per_m2": 2.45, "work_function_eV": 4.39, "tensile_surface_stress_averaged_over_directions_N_per_m": 1.5, "outer_atoms_move_out_from_slab_middle_A": {"Nb": -0.26}}, "structure": {"cell": {"a": 4.867, "b": 2.838, "c": 7.017, "beta": 104.02}, "sites": [["Nb", "1a", 0, 0, 0], ["Nb", "2m", 0.2553, 0, 0.6654], ["Rh", "1e", 0.5, 0.5, 0], ["Rh", "2n", 0.2558, 0.5, 0.3331]], "relaxed_in": "r²SCAN", "starting_structure": "a calculated one from the Materials Project", "slab": {"atoms": 48, "thickness_A": 17.7, "surface_cell": {"a": 2.84, "b": 15.02, "gamma": 90.0}}}, "ground_state": {"method": "r²SCAN", "program": "dft", "energy_above_hull_meV_per_atom": 18, "magnetic_order": "none"}, "notes_on_the_results": {"notes": ["Another cut of this face gives 2.49 J/m², as the mean of its two sides.", "The remaining notes are on the crystal's structure and ground state.", "Another structure of this formula, a measured one (COD 2310202) in space group P4/mmm, lies 18 meV per atom below the crystal."]}, "run_times": {"this_property": ["The learned potential PET-OMat, first guess at the structure, which DFT may not use (6 atoms): 10 s on 4 vCPUs (Intel Xeon).", "The learned potential PET-OMat, screening and relaxations of candidate slabs, 3 runs (at most 112 atoms): from 41 s (1 face) to 2.3 min (14 faces) on 16 vCPUs (AMD EPYC), summing to 3.7 min.", "r²SCAN relaxation in a fixed cell, 6 runs (cell with vacuum): from 14 s (12 atoms, 104 k-points, 6 steps) to 3.3 min (48 atoms, 39 k-points, 6 steps) on 16 vCPUs (AMD EPYC), summing to 7.8 min.", "r²SCAN single point, 11 runs: from 17 s (6 atoms, 2,400 k-points) to 2.5 min (48 atoms, 80 k-points, cell with vacuum) on 16 vCPUs, summing to 9.8 min.", "Together these used 5.7 vCPU-hours.", "These runs were for 6 cuts of its faces together."]}}